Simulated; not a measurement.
{"formula": "ScCu3Ga2", "space_group": "P6_3/mmc", "property": "relaxed structure and formation energy", "method": {"name": "r²SCAN", "program": "dft", "known_error": "On alloys and other crystals with few anions or none in our tests, it missed measured formation enthalpies by 0.05 eV per atom and volumes by 1.5% on average. Its competing phases and elements may have used any of our builds. Put on one zero, their energies agreed within 0.13 meV per atom in nine of ten, but about one magnetic run in fifty ended in another state."}, "notes": ["A learned potential took the relaxation's first steps, and DFT finished it. No distortion of lower symmetry was looked for, except any that an order of spins or orbitals brings, so the crystal may be unstable against one.", "The hull is built from a list of measured and predicted phases of these elements, in the same method. Most of those were relaxed by a learned potential and then loosely by DFT, which in a few left the potential's cell as it was.", "In our tests the cohesive energies of 22 transition metals missed by 0.4 eV per atom on average, and a compound carries its elements' errors in proportion.", "The states at the Fermi level are averaged over about 0.1 eV.", "A label such as Cu1 counts that element's sites, in the structure's order.", "The formation energy is relative to hcp Sc (ferromagnetic in r²SCAN, unlike the real metal; the moments lower that metal by about 40 meV per Sc atom), fcc Cu and α-Ga.", "Our list of phases has no other structure of this formula, so none was compared."], "values": {"formation_energy_eV_per_atom": -0.317, "energy_above_hull_meV_per_atom": 35, "cohesive_energy_eV_per_atom": 3.88, "band_gap_eV": 0.0, "states_at_fermi_level_per_eV_per_atom": 0.3, "unenhanced_sommerfeld_coefficient_mJ_per_K2_per_mol_of_atoms": 0.71, "density_g_per_cm3": 7.2, "volume_Å3_per_atom": 14.42, "magnetic_order": "none", "dimensions_of_bonding": 3, "is_polar": false, "nearest_neighbours_Å": {"Cu–Ga": 2.45, "Sc–Cu": 2.73}, "neighbours": {"Sc": "8 Cu (6 at 2.73 and 2 at 2.93 Å) and 6 Ga at 3.05 Å", "Cu1": "6 Ga at 2.59 Å, 6 Cu at 2.87 Å and 2 Sc at 2.93 Å", "Cu2": "4 Ga (3 at 2.45 and 1 at 2.61 Å), 4 Cu (1 at 2.66 and 3 at 2.87 Å) and 3 Sc at 2.73 Å", "Ga": "7 Cu (3 at 2.45, 3 at 2.59 and 1 at 2.61 Å) and 3 Sc at 3.05 Å"}, "shortest_distances_of_other_pairs_Å": {"Ga–Ga": 3.14}, "lowest_mixture_of_other_formulas": [{"formula": "Cu5Ga", "space_group": "P-62m", "share_of_atoms": 0.5, "formation_energy_eV_per_atom": -0.075, "structure_is_by_analogy": true}, {"formula": "Sc2CuGa3", "space_group": "P3m1", "share_of_atoms": 0.5, "formation_energy_eV_per_atom": -0.629, "structure_is_by_analogy": true}], "energy_above_that_mixture_meV_per_atom": 35}, "structure": {"cell": {"a": 4.132, "c": 11.703}, "sites": [["Sc", "2b", 0, 0, 0.25], ["Cu", "2a", 0, 0, 0], ["Cu", "4f", "1/3", "2/3", 0.1363], ["Ga", "4f", "1/3", "2/3", 0.587]], "relaxed_in": "r²SCAN", "before_relaxation": {"source": "a calculated one from the Alexandria database", "space_group": "P6_3/mmc", "cell": {"a": 4.191, "c": 11.757}, "sites": [["Sc", "2b", 0, 0, 0.25], ["Cu", "2a", 0, 0, 0], ["Cu", "4f", "1/3", "2/3", 0.1347], ["Ga", "4f", "1/3", "2/3", 0.5931]]}}, "notes_on_the_results": {"notes": ["The relaxed crystal is itself among the listed phases, one from Alexandria.", "No lower state came from starting with parallel or opposed spins."]}, "run_times": {"relaxation_and_ground_state": ["The learned potential PET-MAD, first guess at the structure, which DFT may not use (12 atoms): 11 s on 4 vCPUs (Intel Xeon).", "r²SCAN single point, 12 runs: from 6 s (12 atoms, 243 k-points, light settings) to 86 s (24 atoms, 150 k-points, spin-polarised, light settings) on 4 vCPUs, summing to 5.8 min.", "r²SCAN relaxation, 2 runs (12 atoms): 26 s (324 k-points, 7 steps) and 33 s (720 k-points, 4 steps) on 4 vCPUs (Intel Xeon 6975P-C).", "r²SCAN single point with band energies (12 atoms, 400 k-points, bands at 128 k-points): 45 s on 4 vCPUs (Intel Xeon Platinum 8488C).", "Together these used 31 vCPU-minutes."]}}